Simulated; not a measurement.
{"formula": "CoPdPt2O6", "space_group": "Cmmm", "property": "lattice thermal conductivity", "of": {"temperature_K": 300}, "method": {"name": "the phonons' Boltzmann equation with three-phonon, four-phonon and isotope scattering but none by spins, and wave-like tunnelling between branches, on forces from r²SCAN+U", "program": "The DFT code, phono3py 4.13 and FourPhonon 1.3, with our own scripts for the force constants", "known_error": "In our test of r²SCAN near 300 K on 44 crystals that are bonded in three dimensions, it lay typically 13% above single crystals' measured values and 50% above polycrystals', and one in ten was off by a factor of 2. None of those was a metal or a magnet, or held hydrogen."}, "notes": ["The conductivity is a mean over directions, for the perfect lattice as it is at 0 K, whether or not that survives to this temperature.", "The force constants were fitted to the forces in 64 randomly displaced supercells, with Born charges found by perturbation theory with PBEsol+U, on the crystal as relaxed in that, with a U of 3.32 eV on Co.", "The forces are those of the antiferromagnetic state that was calculated, at 0 K. Heat that the spins carry is left out, and so is their scattering of phonons. That scattering would lower the lattice's part, above all where the spins are disordered. In our test at 300 K, MnF₂, MnO and MnTe, and NiO and Fe₂O₃ with a U, came out at 0.7 to 1.4 times their measured conductivities, but Cr₂O₃ at 3.4 times.", "The strongest bonds set the cubic forces' share, which says little of a loosely held atom.", "The carriers' medians are weighted by the heat that each mode carries, and that of the free path needn't be the product of the other two. These medians follow whichever modes still carry the heat, so more scattering can raise them.", "Branches are counted from the lowest at each wavevector.", "The phonons' mesh has 910 wavevectors, and a listed mode's share of the heat is that of all its equivalent wavevectors together. The modes nearest Γ also stand for the longer waves that the mesh misses, so their shares, and those of the lowest frequencies, depend on the mesh.", "Tunnelling between branches is in the conductivity, and is left out of the shares of the heat and of the medians.", "The grains' walls are taken to scatter every phonon. The values by axis within one grain include tunnelling.", "The crystal is taken as perfectly ordered, and any mixing of its elements on one kind of site, as in a solid solution, would usually lower the conductivity, and greatly if their masses differ widely.", "An element's sites are numbered in the order in which the structure lists them.", "The heat capacity and the diffusivity too are the vibrations' alone.", "Wavevectors q are in the reciprocal axes of the conventional cell. After ≡ comes the shortest equivalent one.", "The values leave out spin–orbit coupling.", "The remaining notes are on the crystal's structure and ground state.", "In our tests on oxides, the gap in r²SCAN with a U missed measured ones by 0.5 eV on average, and was about as often too wide as too narrow.", "r²SCAN+U can choose the wrong magnetic order, or give one to a crystal that really has none."], "structure": {"cell": {"a": 7.051, "b": 9.942, "c": 3.17}, "sites": [["Co", "2a", 0, 0, 0], ["Pd", "2b", 0.5, 0, 0], ["Pt", "4f", 0.25, 0.25, 0.5], ["O", "4j", 0, 0.1483, 0.5], ["O", "8p", 0.2131, 0.3721, 0]], "relaxed_in": "r²SCAN+U (U = 2.3 eV on Co)", "starting_structure": "a calculated one from the Open Quantum Materials Database"}, "values": {"conductivity_W_per_m_K": 27, "conductivity_by_axis_W_per_m_K": {"a": 24, "b": 20, "c": 39}, "isotopically_pure_conductivity_W_per_m_K": 28, "conductivity_in_100_nm_grains_W_per_m_K": 13, "conductivity_by_axis_within_one_100_nm_grain_W_per_m_K": {"a": 10, "b": 9.2, "c": 20}, "frequency_below_which_heat_is_carried_in_100_nm_grains_cm-1": {"50%": 125, "90%": 315}, "percent_of_heat_by_the_lowest_three_branches_in_100_nm_grains": 52, "lattice_thermal_diffusivity_mm2_per_s": 10, "isochoric_heat_capacity_MJ_per_m3_K": 2.71, "heat_carriers": {"median_free_path_nm": 94, "median_speed_km_per_s": 3.1, "median_lifetime_ps": 26, "percent_of_heat_capacity_that_carries_half_the_heat": 1.2}, "frequency_below_which_heat_is_carried_cm-1": {"50%": 73, "90%": 191}, "percent_of_heat_by_frequency_cm-1": {"0 to 50": 33, "50 to 100": 29, "100 to 150": 20, "150 to 200": 10, "200 to 250": 3, "250 to 300": 1, "300 to 350": 1, "over 350": 5}, "percent_of_heat_by_branch": {"1": 19, "2": 28, "3": 25, "4": 6, "5": 4, "6": 4, "7 to 30": 15}, "modes_that_carry_the_most_heat": [{"branch": 3, "at": "q = (0, 0, 1/13)", "equivalent_wavevectors": 2, "frequency_cm-1": 49, "speed_km_per_s": 6.0, "lifetime_ps": 190, "percent_of_heat": 4.4}, {"branch": 1, "at": "q = (1/7, 0, 0)", "equivalent_wavevectors": 2, "frequency_cm-1": 19, "speed_km_per_s": 2.8, "lifetime_ps": 960, "percent_of_heat": 3.7}, {"branch": 2, "at": "q = (0, 0, 1/13)", "equivalent_wavevectors": 2, "frequency_cm-1": 22, "speed_km_per_s": 2.8, "lifetime_ps": 750, "percent_of_heat": 3.7}, {"branch": 3, "at": "q = (1/7, 0, 1/13)", "equivalent_wavevectors": 4, "frequency_cm-1": 59, "speed_km_per_s": 5.6, "lifetime_ps": 89, "percent_of_heat": 2.7}, {"branch": 2, "at": "q = (1/7, 1/5, 0)", "equivalent_wavevectors": 4, "frequency_cm-1": 31, "speed_km_per_s": 3.3, "lifetime_ps": 270, "percent_of_heat": 2.5}, {"branch": 3, "at": "q = (0, 1/5, 0)", "equivalent_wavevectors": 2, "frequency_cm-1": 41, "speed_km_per_s": 6.0, "lifetime_ps": 120, "percent_of_heat": 2.2}, {"branch": 2, "at": "q = (0, 1/5, 1/13)", "equivalent_wavevectors": 4, "frequency_cm-1": 34, "speed_km_per_s": 3.5, "lifetime_ps": 160, "percent_of_heat": 2.0}, {"branch": 1, "at": "q = (1/7, 1/5, 1/13)", "equivalent_wavevectors": 8, "frequency_cm-1": 37, "speed_km_per_s": 3.1, "lifetime_ps": 93, "percent_of_heat": 1.6}], "heat_capacity_weighted_anharmonic_linewidth_percent_of_frequency": 1.0, "cubic_forces_at_classical_thermal_displacements_percent_of_harmonic": 12, "four_phonon_percent_of_heat_carrying_phonons_scattering": 8, "tunnelling_percent_of_conductivity": 1}, "ground_state": {"method": "r²SCAN+U", "program": "dft", "energy_above_hull_meV_per_atom": 0, "magnetic_order": "antiferromagnetic"}, "notes_on_the_results": {"notes": ["The conductivity would be 13% higher without four-phonon scattering, and unchanged in the relaxation-time approximation.", "Our own correction for the longest sound waves, which phono3py's mesh samples poorly, gives 14% of the conductivity.", "By the fitted force constants, the lowest optical mode at Γ is 107 cm⁻¹, moving the atoms mostly along a, with 81% of its kinetic energy on Co and 17% on Pt; and the lowest mode of the waves that double the cell, at the zone-boundary point q = (1, 0, 0) ≡ (0, 1, 0), is 50 cm⁻¹, moving the atoms mostly along c, with 83% of its kinetic energy on Pt and 17% on O (13% on O2). A mode can be low because its atoms are heavy, so these shares needn't show which atom is held most loosely.", "A separate calculation of its harmonic spectrum, by frozen waves, found no imaginary mode at its own wavevectors."]}, "run_times": {"this_property": ["Drawing of randomly displaced supercells: 3 s on 4 vCPUs (AMD EPYC).", "r²SCAN+U single point, 68 runs (spin-polarised): from 24 s (60 atoms, 12 k-points) to 2.4 min (100 atoms, 12 k-points) on 16 vCPUs, summing to 76 min.", "PBEsol+U single point, 5 runs (20 atoms, spin-polarised): from 8 s (3×3×3 k-mesh, light settings) to 33 s (192 k-points) on 4 vCPUs (AMD EPYC), summing to 86 s.", "PBEsol+U single point (20 atoms, 6×6×6 k-mesh, spin-polarised): 16 s on 16 vCPUs (AMD EPYC).", "PBEsol+U search for the lowest filling of the orbitals, 2 runs (20 atoms, 16 k-points, spin-polarised, light settings): 10 to 39 s each on 4 vCPUs (AMD EPYC).", "PBEsol+U relaxation (20 atoms, 75 k-points, spin-polarised, 5 steps): 14 s on 16 vCPUs (AMD EPYC).", "PBEsol+U single point with band energies, 2 runs (20 atoms, 192 k-points, spin-polarised): 13 s (bands at 18 k-points) and 21 s (bands at 103 k-points) on 16 vCPUs (AMD EPYC).", "PBEsol+U DFPT permittivity and Born charges with their ground state (20 atoms, 192 k-points, further k-points of its own for the field's response, spin-polarised): 2.7 min on 16 vCPUs (AMD EPYC).", "phono3py and FourPhonon, phonon Boltzmann transport with three-phonon scattering and randomly sampled four-phonon processes, after a fit of force constants to given forces (10 atoms, 910 three-phonon q-points): 3.4 min on 16 vCPUs (AMD EPYC).", "Together these used 22 vCPU-hours."]}}